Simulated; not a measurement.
{"formula": "TaRh5In4", "space_group": "P4/mmm", "property": "Bader charges", "method": {"name": "r²SCAN, with Bader's analysis of the density", "program": "our DFT code", "known_error": "In our tests on over 100 crystals, our DFT code's and VASP's mean charges of an element differed by 0.01 e in the median, and by about 0.3 e at most, in perchlorates, where our DFT code's match a calculation with all the electrons."}, "notes": ["Sites are numbered by element in the order of the structure's list, and are given only where an element's atoms differ by 0.05 e or more.", "A Bader charge is not an oxidation state: in a salt it's usually smaller, and in an alloy it also counts how the atoms share the space.", "Our own script averages the atoms' charges, and gives any maximum of the density on a bond between two like atoms of a non-metal or metalloid to those atoms.", "Electrons between the atoms, as in an electride, count as an atom's unless the density has a maximum there.", "The values leave out spin–orbit coupling."], "values": {"mean_charges_e": {"Ta": 1.37, "Rh": -0.8, "In": 0.65}, "charges_of_unlike_sites_e": {"Rh1": -0.68, "Rh2": -0.96, "Rh3": -0.69, "In1": 0.62, "In2": 0.68}, "mean_basin_volumes_Å3": {"Ta": 13.4, "Rh": 18.0, "In": 15.1}}, "structure": {"cell": {"a": 3.061, "c": 17.462}, "sites": [["Ta", "1a", 0, 0, 0], ["Rh", "1d", 0.5, 0.5, 0.5], ["Rh", "2h", 0.5, 0.5, 0.0952], ["Rh", "2h", 0.5, 0.5, 0.3016], ["In", "2g", 0, 0, 0.2019], ["In", "2g", 0, 0, 0.401]], "relaxed_in": "r²SCAN", "starting_structure": "a calculated one from the Alexandria database"}, "ground_state": {"method": "r²SCAN", "program": "our DFT code", "energy_above_hull_meV_per_atom": 29, "magnetic_order": "none"}, "run_times": {"this_property": ["Our DFT code, r²SCAN single point with Bader charges (10 atoms, 512 k-points): 34 s on 4 vCPUs (Intel Xeon)."]}}